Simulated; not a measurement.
{"material": "amorphous Ag₈Se₉₂", "family": "infrared chalcogenide glasses", "design": {"base": "Se", "second": "Ag", "second_percent": 8, "third": null, "third_percent": 0, "fourth": null, "fourth_percent": 0}, "nominal_atomic_percent": {"Ag": 8.0, "Se": 92.0}, "method": "One cell of this glass, which learned potentials quenched from the melt and DFT then relaxed. One cell's values scatter about the glass's. The melts were cooled under a load, which was chosen to bring six trial glasses near their measured densities. So fast a quench leaves more disorder than a real glass has, and the composition may really crystallise or unmix. VASP then calculated the cells in r²SCAN+rVV10 at one k-point, without spin. A cell counts as relaxed if no force is over 0.15 eV/Å. A learned potential proposes how the ions follow a strain or a field, and directions in which it slides are pinned. That can leave one cell's modulus a fifth too high. The moduli are Voigt's averages, an upper bound. Neighbours are counted within 0.4 Å of the sum of their covalent radii but not across four-membered rings, and their means are over the atoms. The mean bond length averages each kind of bond's median. The formation energy is from the elements' crystals and molecules, whose runs had their own cutoff and k-meshes, with no correction. The electrons' responses are plain r²SCAN's. The spectrum is of independent electrons on a finer mesh, with the empty bands raised by HSE06's shift. Tauc's line is fitted where α is 100,000 to 400,000 per cm. The index is at 1550 nm, from that spectrum alone. The index leaves out the defects' absorption, below the Tauc gap or under 0.25 eV in r²SCAN. A nearly gapless cell's index can be a fifth from the others'.", "check_against_measurements": {"summary": "Against measurements on chalcogenide films and glasses, this method's mean error, and its root-mean-square error in a change, were: density 3% low and 4% (32 cases, and 1 with no value); Young's modulus 14% low and 20% (32 cases); index 7% high and 11% (18 cases); dielectric constant κ 4% high and 24% (8 cases, and 2 with no value); Tauc gap 22% low and 29% (27 cases). Over amorphous materials of all sorts, they were 1% high and 2% for 50 bond lengths, and 1% high and 13% for 53 coordination numbers. Between like materials the Tauc gap did no better than predicting no change. There were too few cases to judge dielectric constant κ. No formation energy or thermal conductivity was compared.", "properties": {"density": {"bar": "met", "least_change_taken_as_resolved": "10%"}, "Young's modulus": {"bar": "missed, with an error in a change of 20%, against a bar of 13% and 44% for predicting no change", "least_change_taken_as_resolved": "22%"}, "refractive index": {"bar": "missed, with an error in a change of 11%, against a bar of 3.5% and 22% for predicting no change", "least_change_taken_as_resolved": "13%"}, "mean bond length": {"bar": "missed, with an error in a change of 2.7% among films, against a bar of 2% and 22% for predicting no change", "least_change_taken_as_resolved": "4%"}, "mean coordination number": {"bar": "missed, with an error in a change of 13% (15% among films), against a bar of 10% and 69% for predicting no change", "least_change_taken_as_resolved": "17%"}}, "failed": {"Tauc gap, between like materials": "an error in a change of 29%, against a bar of 9% and 24% for predicting no change"}}, "atoms_in_the_cell": {"Ag": 8, "Se": 92}, "density_g_per_cm3": 4.639, "youngs_modulus_gpa": 15.664, "mean_coordination": 2.42, "mean_bond_length_angstrom": 2.451, "formation_energy_ev_per_atom": 0.082, "refractive_index": 3.09, "tauc_gap_ev": 0.993, "bulk_modulus_gpa": 12.542, "shear_modulus_gpa": 6.063, "hse06_gap_between_levels_at_gamma_ev": 0.553, "failures": ["It gave no response to a field. The electrons didn't reach self-consistency."], "structure_from_the_learned_potential": {"cubic_cell_side_angstrom": 13.981, "positions_angstrom": {"Ag": [[11.881, 3.003, 8.638], [9.506, 11.487, 10.738], [0.98, 11.86, 6.818], [1.058, 6.116, 7.616], [2.006, 0.982, 8.991], [7.225, 12.434, 13.618], [0.792, 3.586, 9.661], [4.574, 13.267, 4.79]], "Se": [[7.28, 5.311, 2.382], [4.495, 7.22, 10.167], [0.155, 9.648, 5.85], [11.307, 8.251, 10.553], [5.593, 11.358, 1.383], [0.449, 6.076, 4.392], [4.921, 7.224, 7.921], [9.394, 7.726, 4.204], [11.058, 9.209, 5.148], [11.28, 1.945, 0.941], [13.071, 7.681, 8.057], [8.089, 3.087, 2.131], [6.328, 5.313, 7.427], [5.117, 1.753, 4.149], [13.389, 0.821, 8.887], [3.861, 3.487, 7.264], [4.902, 9.279, 4.422], [1.945, 3.621, 2.457], [10.252, 12.438, 3.034], [8.427, 6.125, 6.834], [1.517, 3.631, 7.141], [3.785, 5.18, 2.565], [3.523, 0.083, 1.755], [2.301, 7.158, 5.386], [12.207, 9.368, 13.734], [6.825, 1.044, 13.045], [5.423, 6.366, 13.322], [4.796, 4.209, 13.798], [4.642, 1.145, 12.194], [2.687, 2.151, 0.836], [2.603, 10.081, 8.206], [1.989, 5.86, 12.465], [12.655, 13.019, 7.579], [9.817, 0.596, 6.648], [9.848, 9.279, 9.034], [7.07, 10.133, 4.493], [2.748, 8.927, 0.502], [7.584, 6.538, 0.405], [6.933, 11.237, 11.286], [11.731, 6.149, 6.883], [0.121, 11.471, 10.659], [2.48, 13.918, 6.511], [13.018, 0.927, 4.963], [13.214, 0.768, 0.37], [8.311, 0.72, 4.997], [12.632, 11.66, 0.167], [1.193, 10.139, 3.764], [12.701, 5.048, 10.187], [9.949, 8.118, 1.979], [6.397, 1.596, 1.584], [2.612, 12.164, 12.685], [1.505, 1.922, 11.55], [12.581, 3.166, 5.931], [1.909, 12.586, 0.873], [0.576, 6.887, 2.184], [12.531, 12.012, 2.507], [12.148, 11.456, 9.345], [13.451, 0.763, 11.974], [3.953, 10.174, 12.958], [13.559, 8.999, 2.473], [6.973, 12.064, 7.265], [4.444, 10.927, 9.599], [6.491, 9.068, 1.071], [8.1, 1.926, 9.685], [10.192, 9.229, 12.49], [10.373, 5.38, 12.989], [4.414, 3.308, 11.33], [9.527, 13.68, 0.143], [10.475, 13.535, 12.009], [2.314, 6.047, 10.166], [6.725, 2.403, 5.676], [10.126, 5.302, 8.443], [12.736, 3.742, 1.728], [11.269, 5.027, 2.973], [8.799, 12.938, 8.353], [1.3, 0.873, 4.648], [7.855, 4.115, 10.61], [10.618, 3.592, 4.72], [7.091, 8.905, 11.461], [3.71, 10.944, 5.539], [10.224, 11.364, 5.205], [1.208, 9.478, 10.054], [8.712, 3.706, 12.752], [10.274, 1.477, 10.344], [5.108, 12.886, 8.552], [7.782, 8.216, 9.301], [6.697, 12.181, 3.378], [8.697, 9.968, 1.239], [1.059, 7.877, 13.2], [4.021, 5.549, 4.838], [4.423, 2.052, 9.029], [12.412, 4.44, 12.441]]}}, "structure_relaxed_by_dft": {"cubic_cell_side_angstrom": 14.276, "positions_angstrom": {"Ag": [[12.23, 2.829, 8.785], [8.872, 12.351, 10.6], [1.575, 12.499, 7.596], [1.464, 6.676, 7.675], [2.232, 1.234, 9.152], [7.589, 12.528, 14.239], [0.667, 3.78, 9.98], [4.753, 13.458, 4.9]], "Se": [[7.28, 5.268, 2.265], [4.827, 7.564, 10.349], [13.405, 9.895, 6.781], [11.54, 8.559, 11.028], [5.746, 11.452, 1.473], [0.323, 6.24, 4.516], [5.078, 7.819, 8.052], [9.331, 7.588, 4.041], [10.93, 8.952, 5.151], [11.683, 2.273, 0.612], [13.418, 7.857, 7.994], [8.339, 3.196, 1.885], [6.528, 6.124, 7.272], [5.309, 1.662, 4.335], [14.006, 0.816, 9.061], [4.022, 3.861, 7.533], [4.871, 9.574, 4.62], [1.889, 3.437, 2.242], [10.526, 12.16, 2.773], [8.506, 7.405, 6.968], [1.658, 4.068, 7.556], [3.709, 4.973, 2.479], [3.726, 14.198, 1.796], [2.437, 7.165, 5.171], [12.872, 9.713, 14.251], [6.993, 0.936, 13.299], [5.229, 6.507, 13.746], [4.727, 4.29, 14.121], [4.814, 1.208, 12.41], [2.896, 1.915, 0.786], [2.616, 10.383, 8.595], [1.967, 5.819, 12.255], [13.332, 13.264, 7.718], [9.909, 0.024, 6.735], [10.151, 9.79, 9.604], [7.072, 10.33, 4.692], [2.23, 8.759, 0.266], [7.489, 6.613, 0.341], [6.807, 11.464, 11.905], [11.984, 6.261, 6.816], [0.073, 11.686, 10.972], [3.024, 0.216, 6.82], [13.937, 0.986, 5.145], [13.616, 0.984, 0.353], [8.426, 0.592, 5.134], [13.138, 12.035, 0.206], [0.691, 9.984, 4.977], [12.708, 5.131, 9.969], [10.014, 8.059, 1.81], [6.764, 1.526, 1.384], [2.61, 12.215, 13.137], [1.611, 2.054, 11.686], [12.971, 2.994, 6.157], [2.007, 12.76, 1.045], [0.085, 7.24, 2.456], [12.854, 12.522, 2.497], [12.496, 11.93, 9.556], [13.958, 0.739, 12.293], [3.706, 10.107, 13.364], [13.786, 9.562, 3.021], [6.58, 12.248, 7.277], [4.577, 11.176, 10.07], [6.502, 9.116, 1.225], [9.52, 2.058, 9.433], [10.79, 9.397, 13.136], [10.211, 5.643, 12.715], [4.545, 3.447, 11.669], [9.77, 13.885, 0.015], [10.63, 13.513, 12.139], [2.753, 6.257, 10.091], [6.784, 2.151, 6.037], [10.143, 6.12, 8.227], [12.757, 4.256, 1.414], [11.377, 4.908, 3.209], [8.822, 12.379, 7.984], [1.924, 1.381, 5.02], [7.947, 3.549, 10.591], [11.097, 3.141, 4.712], [7.503, 9.214, 12.066], [3.759, 11.285, 5.827], [10.349, 11.25, 4.95], [1.14, 9.689, 10.338], [8.845, 3.689, 12.691], [11.037, 1.406, 11.059], [5.213, 13.154, 9.033], [8.056, 8.693, 9.856], [6.825, 12.346, 3.452], [8.762, 9.981, 1.355], [0.732, 7.65, 13.061], [3.875, 5.293, 4.79], [4.557, 2.327, 9.226], [12.417, 5.021, 12.313]]}}, "run_times": ["melt and quench on the learned potential PET-MAD-S 1.6 (with VASP's single points, to correct its pressure), 6 runs (100 atoms): 6,003 to 8,448 s each on 4 vCPUs (AMD EPYC).", "r²SCAN+rVV10 relaxation in VASP, 6 runs (100 atoms): 1,022 to 2,363 s each on 16 vCPUs (AMD EPYC).", "r²SCAN response to a field in VASP, with no result, 3 runs: 104 to 9,102 s each on 16 vCPUs (AMD EPYC).", "r²SCAN+rVV10 elastic constants in VASP, 6 runs (100 atoms): 876 to 3,050 s each on 16 vCPUs (AMD EPYC, Intel Xeon).", "HSE06 levels in VASP, 4 runs (100 atoms): 209 to 486 s each on 16 vCPUs (AMD EPYC, Intel Xeon).", "r²SCAN optical spectrum in VASP, 4 runs (100 atoms): 503 to 721 s each on 16 vCPUs (AMD EPYC, Intel Xeon).", "r²SCAN response to a field in VASP (100 atoms): 8,758 s on 16 vCPUs (AMD EPYC).", "r²SCAN+rVV10 force constants in VASP (100 atoms): 605 s on 16 vCPUs (AMD EPYC)."]}